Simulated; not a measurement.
{"formula": "SrRhPdAl5", "space_group": "Imm2", "property": "electric field gradients and quadrupole couplings", "method": {"name": "r²SCAN", "program": "our DFT code", "known_error": "In our tests on 74 crystals, 83 quadrupole couplings of various elements lay typically 10% from the measured ones, and within 25% four times in five, though small ones can be far off."}, "notes": ["The gradients are for atoms at rest. Vzz is the tensor's principal value of largest size. A coupling is the size of eQVzz/h, for the isotope's tabulated quadrupole moment Q (Stone, IAEA, INDC(NDS)-0833, 2021). A site's number counts its element's sites in the structure's order.", "The gradient at Pd is what is left of large parts that cancel. In our repeats of gradients over 0.3 × 10²¹ V/m² that passed our other checks, our DFT code's and VASP's sizes differed by over a quarter at 3 of 36 sites of Pd and 12 of 55 of Pt."], "caution": "Some of these results are doubtful; see the notes after them.", "structure": {"cell": {"a": 4.113, "b": 7.312, "c": 10.004}, "sites": [["Sr", "2a", 0, 0, 0], ["Rh", "2b", 0, 0.5, 0.2336], ["Pd", "2b", 0, 0.5, 0.7614], ["Al", "2b", 0, 0.5, 0.9994], ["Al", "4d", 0, 0.185, 0.659], ["Al", "4d", 0, 0.1914, 0.3418]], "relaxed_in": "r²SCAN", "starting_structure": "a calculated one from the Open Quantum Materials Database"}, "values": {"sites": {"Sr": {"Vzz_1e21_V_per_m2": 6.77, "asymmetry": 0.15, "isotope": "87Sr", "quadrupole_coupling_size_MHz": 49.9, "highest_NQR_line_MHz": 8.3}, "Rh": {"Vzz_1e21_V_per_m2": null}, "Pd": {"Vzz_1e21_V_per_m2": 1.24, "asymmetry": 0.73, "isotope": "105Pd", "quadrupole_coupling_size_MHz": 19.8, "highest_NQR_line_MHz": 5.49}, "Al1": {"Vzz_1e21_V_per_m2": -5.15, "asymmetry": 0.07, "Vzz_axis": "along c (along its bonds to Pd and Rh)", "isotope": "27Al", "quadrupole_coupling_size_MHz": 18.3, "highest_NQR_line_MHz": 5.47}, "Al2": {"Vzz_1e21_V_per_m2": 2.25, "asymmetry": 0.33, "Vzz_axis": "at 61° to its shortest bond (to Pd)", "isotope": "27Al", "quadrupole_coupling_size_MHz": 7.97, "highest_NQR_line_MHz": 2.34}, "Al3": {"Vzz_1e21_V_per_m2": -1.9, "asymmetry": 0.78, "Vzz_axis": "towards a neighbouring Al", "isotope": "27Al", "quadrupole_coupling_size_MHz": 6.74, "highest_NQR_line_MHz": 1.85}}}, "ground_state": {"method": "r²SCAN", "program": "our DFT code", "energy_above_hull_meV_per_atom": 21, "magnetic_order": "none"}, "notes_on_the_results": {"notes": ["In 10²¹ V/m², Vzz comes out as −0.3 (asymmetry 0.14) at Rh. That isn't given as a value, since it changes much with the k-points.", "By Löwdin's projections, Al1's p orbital along the axis of Vzz holds 0.81 electrons, and the two across it 0.63 each on average; Al2's p orbital along the axis of Vzz holds 0.66 electrons, and the two across it 0.74 each on average; Al3's p orbital along the axis of Vzz holds 0.75 electrons, and the two across it 0.71 each on average. These counts move charge from anions to cations, so they compare only between sites with like neighbours, and to about 0.03 electron. In our tests an imbalance of under 0.2 electron followed the gradient poorly.", "At Sr and Pd, a coarser mesh of k-points may change the gradient by up to a quarter, or by 0.04 × 10²¹ V/m² where it is small."]}, "run_times": {"this_property": ["Our DFT code, r²SCAN single point with electric field gradients, 2 runs (8 atoms): 11 s (1,536 k-points) and 23 s (2,560 k-points) on 16 vCPUs (AMD EPYC).", "Our DFT code, r²SCAN single point (8 atoms, 576 k-points): 28 s on 4 vCPUs (AMD EPYC).", "Together these used 11 vCPU-minutes."]}}